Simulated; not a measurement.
{"formula": "Ti2Co2Pt2ZnAl", "space_group": "P-4m2", "property": "relaxed structure and formation energy", "method": {"name": "r²SCAN", "program": "dft", "known_error": "On magnetic metals in our tests, it missed measured formation enthalpies by 0.08 eV per atom and volumes by 2% on average. Its competing phases and elements may have used any of our builds. Put on one zero, their energies agreed within 0.13 meV per atom in nine of ten, but about one magnetic run in fifty ended in another state."}, "notes": ["A learned potential took the relaxation's first steps, and DFT finished it. No distortion of lower symmetry was looked for, except any that an order of spins or orbitals brings, so the crystal may be unstable against one.", "The values with spin–orbit coupling rest on a further run, with no atom moved and the spins started along c. All the others leave it out.", "The hull is built from a list of measured and predicted phases of these elements, in the same method. Most of those were relaxed by a learned potential and then loosely by DFT, which in a few left the potential's cell as it was.", "In our tests the cohesive energies of 22 transition metals missed by 0.4 eV per atom on average, and a compound carries its elements' errors in proportion.", "The states at the Fermi level are averaged over about 0.1 eV.", "A label such as Ti1 counts that element's sites, in the structure's order.", "Our list of phases has no other structure of this formula, so none was compared.", "r²SCAN puts the magnetic metals Cr, Fe and Co too low in energy beside many of their compounds, so one that has been made can seem unstable, most of all where that element is among its competing phases. In our tests, the formation energies of CoSb, Co₂P, Zr₂Co, HfCo₂, FeGe, FeSi and Cr₃Si lay about 0.1 to 0.2 eV per atom above measured ones, but those of Pt's alloys with Cr or Fe (CrPt₃, FePt, FePt₃ and Fe₃Pt) lay about as far below.", "r²SCAN can give a metal moments that are too large, or that the real one lacks, and can choose the wrong order."], "structure": {"cell": {"a": 4.277, "c": 6.055}, "sites": [["Ti", "1a", 0, 0, 0], ["Ti", "1c", 0.5, 0.5, 0.5], ["Co", "2g", 0, 0.5, 0.2491], ["Pt", "2g", 0, 0.5, 0.7441], ["Zn", "1b", 0.5, 0.5, 0], ["Al", "1d", 0, 0, 0.5]], "relaxed_in": "r²SCAN", "before_relaxation": {"source": "a calculated one from the Open Quantum Materials Database", "space_group": "P-4m2", "cell": {"a": 4.284, "c": 6.048}, "sites": [["Ti", "1a", 0, 0, 0], ["Ti", "1c", 0.5, 0.5, 0.5], ["Co", "2g", 0, 0.5, 0.251], ["Pt", "2g", 0, 0.5, 0.7442], ["Zn", "1b", 0.5, 0.5, 0], ["Al", "1d", 0, 0, 0.5]]}}, "values": {"formation_energy_eV_per_atom": -0.765, "energy_above_hull_meV_per_atom": 0, "cohesive_energy_eV_per_atom": 5.17, "band_gap_eV": 0.0, "states_at_fermi_level_per_eV_per_atom": 0.34, "unenhanced_sommerfeld_coefficient_mJ_per_K2_per_mol_of_atoms": 0.81, "density_g_per_cm3": 10.44, "volume_Å3_per_atom": 13.84, "magnetic_order": "antiferromagnetic", "kind_of_order_is_decided_in_this_method": true, "net_moment_μB_per_formula_unit": 0.0, "formation_energy_with_spin_orbit_eV_per_atom": -0.761, "band_gap_with_spin_orbit_eV": 0.0, "states_at_fermi_level_with_spin_orbit_per_eV_per_atom": 0.33, "dimensions_of_bonding": 3, "is_polar": false, "nearest_neighbours_Å": {"Pt–Al": 2.6, "Ti–Pt": 2.6, "Co–Zn": 2.62, "Ti–Co": 2.62}, "neighbours": {"Ti1": "4 Co at 2.62 Å, 4 Pt at 2.64 Å, 4 Zn at 3.02 Å and 2 Al at 3.03 Å", "Ti2": "4 Pt at 2.60 Å, 4 Co at 2.62 Å, 4 Al at 3.02 Å and 2 Zn at 3.03 Å", "Co": "4 Ti at 2.62 Å, 2 Zn at 2.62 Å, 2 Al at 2.62 Å and 6 Pt (1 at 3.00, 4 at 3.02 and 1 at 3.06 Å)", "Pt": "4 Ti (2 at 2.60 and 2 at 2.64 Å), 2 Al at 2.60 Å, 2 Zn at 2.64 Å and 6 Co (1 at 3.00, 4 at 3.02 and 1 at 3.06 Å)", "Zn": "4 Co at 2.62 Å, 4 Pt at 2.64 Å and 6 Ti (4 at 3.02 and 2 at 3.03 Å)", "Al": "4 Pt at 2.60 Å, 4 Co at 2.62 Å and 6 Ti (4 at 3.02 and 2 at 3.03 Å)"}, "lowest_mixture_of_other_formulas": [{"formula": "Co2TiAl", "space_group": "Fm-3m", "share_of_atoms": 0.5, "formation_energy_eV_per_atom": -0.604, "structure_is_from": "the Materials Project"}, {"formula": "TiPt2Zn", "space_group": "I4/mmm", "share_of_atoms": 0.5, "formation_energy_eV_per_atom": -0.906, "structure_is_from": "our own calculations"}], "energy_above_that_mixture_meV_per_atom": -10}, "notes_on_the_results": {"notes": ["The formation energy is relative to ω-Ti (lower in r²SCAN than its usual form), ferromagnetic fcc Co (lower in r²SCAN than its usual form), fcc Pt, hcp Zn and fcc Al."]}, "run_times": {"relaxation_and_ground_state": ["The learned potential PET-OMat, first guess at the structure, which DFT may not use (8 atoms): 7 s on 4 vCPUs (Intel Xeon).", "r²SCAN single point, 9 runs: from 10 s (8 atoms, 392 k-points, light settings) to 38 s (8 atoms, 768 k-points, spin-polarised) on 4 vCPUs (AMD EPYC), summing to 3.6 min.", "r²SCAN single point, 5 runs (spin-polarised): from 15 s (16 atoms, 200 k-points, light settings) to 40 s (32 atoms, 128 k-points, light settings) on 16 vCPUs (AMD EPYC), summing to 2.2 min.", "r²SCAN relaxation (8 atoms, 360 k-points, spin-polarised, 4 steps): 15 s on 16 vCPUs (AMD EPYC).", "r²SCAN single point with band energies (8 atoms, 768 k-points, bands at 344 k-points, spin-polarised): 39 s on 16 vCPUs (Intel Xeon).", "r²SCAN single point with density of states (8 atoms, 245 k-points, 1,960-point k-mesh for the density of states, spin-polarised): 15 s on 16 vCPUs (AMD EPYC).", "r²SCAN+SOC single point with density of states (8 atoms, 245 k-points, 1,960-point k-mesh for the density of states): 33 s on 16 vCPUs (AMD EPYC).", "Together these used 78 vCPU-minutes."]}}